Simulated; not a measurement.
{"formula": "Ag2Ti4O9", "space_group": "C2/m", "property": "point defect", "of": {"defect": "C on O's site", "site": ["O", "4i", 0.4813, 0, 0.1366]}, "method": {"name": "HSE06 supercell at one k-point, with the atoms held where r²SCAN left them after a search in PBEsol, and corrected for its size", "program": "VASP 6.6.1, with our DFT code for the band gap and the permittivities, and pydefect 0.10.1 for the correction", "known_error": "Only two deep acceptors' levels were checked, which were 0.06 and 0.13 eV deeper than measured."}, "notes": ["In such a compound of Ti, HSE06's gap may be too wide as well as too narrow, and the levels' depths err with it.", "The remaining notes are on the crystal's structure and ground state.", "r²SCAN puts Cu's and Ag's filled d levels too high, so such a compound's gap is typically 0.8 to 1.5 eV too narrow, and can close."], "caution": "Some of these results are doubtful; see the notes after them.", "values": {"host_band_gap_eV": 3.17, "stable_charges": null, "transition_levels": [{"charges": "+4/+2", "above_valence_band_eV": 1.5, "below_conduction_band_eV": 1.67}, {"charges": "+2/-1", "above_valence_band_eV": null, "below_conduction_band_eV": null}, {"charges": "-1/-2", "above_valence_band_eV": 2.04, "below_conduction_band_eV": 1.13}]}, "structure": {"cell": {"a": 17.57, "b": 3.721, "c": 12.132, "beta": 110.14}, "sites": [["Ag", "4i", 0.0187, 0, 0.3801], ["Ag", "4i", 0.0597, 0, 0.1585], ["Ti", "4i", 0.2564, 0, 0.8363], ["Ti", "4i", 0.3017, 0, 0.6086], ["Ti", "4i", 0.3454, 0, 0.3821], ["Ti", "4i", 0.3853, 0, 0.1445], ["O", "4i", 0.1439, 0, 0.8436], ["O", "4i", 0.1873, 0, 0.6332], ["O", "4i", 0.229, 0, 0.4209], ["O", "4i", 0.2709, 0, 0.2057], ["O", "4i", 0.3188, 0, 0.9817], ["O", "4i", 0.3437, 0, 0.7665], ["O", "4i", 0.3881, 0, 0.5509], ["O", "4i", 0.4306, 0, 0.3354], ["O", "4i", 0.4813, 0, 0.1366]], "relaxed_in": "r²SCAN", "starting_structure": "a calculated one from the Materials Cloud three-dimensional crystals database, as copied in the data set Massive Atomic Diversity"}, "ground_state": {"method": "r²SCAN", "program": "our DFT code", "energy_above_hull_meV_per_atom": 20, "magnetic_order": "none"}, "notes_on_the_results": {"notes": ["Charges from +4 to −2 were calculated, in a supercell of 90 atoms whose images lie 10.4 Å apart. There, at one mean-value k-point, away from Γ, VASP relaxed 26 defect structures with PBEsol, and then, with r²SCAN, the best at each charge that the defect held. A relaxation stops, often at its first step in the second functional, once it is predicted to gain under 4 meV more in the first or 8 meV in the second, and that gain is counted. One that runs out of steps may have up to 50 meV left. The size correction (after Kumagai and Oba) uses a static permittivity of 14 to 24 by axis. Of three sites it is on the one that is lowest at a charge of −2, by 0.12 and 1.02 eV in PBEsol. Its other charges were started only there, and on another site its levels may differ. Of the nine sites that O has, only three were calculated.", "VASP then ran HSE06 on seven of the defect's structures and on the perfect cell, with the atoms held. Those are the states that were stable in r²SCAN or might become so, and the hybrid hasn't tested any other charge. The valence-band top is the perfect cell's highest level, moved by r²SCAN's step from its k-point to the true top, and the gap of 3.2 eV is HSE06's by our DFT code.", "The study in r²SCAN has these doubts. The closed shell at a charge of 0 came out unstable beside a stable open one, from whose structure it wasn't started. So a lower form or spin of it may have been missed, and its energy and levels aren't settled. That charge may be the lowest in mid-gap, so the energy there isn't settled. The hybrid ran only on its structures, so a level beside a charge of 0 isn't settled here either.", "As the Fermi level rises through the gap, the defect's charge seems to go from +4 to +2, then −1, then −2. (+4/+2) lies 1.50 eV above the valence-band top and 1.67 eV below the conduction-band bottom. It takes more than one electron at once (negative U), and there the charge +3 lies 0.18 eV higher. (+2/−1) isn't settled, and came out 1.80 eV above the valence-band top and 1.37 eV below the conduction-band bottom. It takes more than one electron at once (negative U), and there the charge +1 lies 0.56 eV higher and 0 lies 0.56 eV higher. (−1/−2) lies 2.04 eV above the valence-band top and 1.13 eV below the conduction-band bottom.", "Counting from the valence-band top, the study from r²SCAN's energies, in the same gap, has (+4/+2) at 1.36 eV; (+2/−1) at 1.64 eV; (−1/−2) at 2.04 eV. Not all of that study's levels are settled.", "At a charge of −2, it has 1 Ti at 1.89 Å and 3 Ag at 2.07 to 2.16 Å, where O had 1 Ti at 1.72 Å and 2 Ag at 2.28 Å, and lies 0.5 Å off the site, and one Ag atom has moved 2.0 Å towards the defect's site. At a charge of −1, with one unpaired electron and 66% of the atoms' spin on one C and one Ti, it has 1 Ti at 1.98 Å and 3 Ag at 2.07 to 2.17 Å, where O had 1 Ti at 1.72 Å and 2 Ag at 2.28 Å, and lies 0.5 Å off the site, and one Ag atom has moved 2.1 Å towards the defect's site. At a charge of +2, it has 2 O at 1.29 to 1.34 Å, where O had 1 Ti at 1.72 Å, and lies 1.4 Å off the site, and one O atom has moved 2.7 Å towards the defect's site. At a charge of +4, it has 2 O at 1.32 Å, where O had 1 Ti at 1.72 Å, and lies 1.3 Å off the site, and one O atom has moved 2.4 Å towards the defect's site.", "At a charge of +4, HSE06 leaves a force of 1.0 eV/Å, net of any in the perfect cell, on an atom, so that state might gain up to some tenths of an eV by relaxing.", "No charge more positive than +4 was calculated, though it may reach one, so a level may be missing. Only the nearest neighbours are listed, so longer bonds may be left out."]}, "run_times": {"this_property": ["Our DFT code, r²SCAN single point (30 atoms, 36 k-points): 19 s on 4 vCPUs (Intel Xeon).", "Our DFT code, HSE06 single point with band energies (30 atoms, 36 k-points, bands at 2 k-points): 6.9 min on 16 vCPUs (Intel Xeon).", "Our DFT code, r²SCAN single point with band energies (30 atoms, 60 k-points, bands at 4 k-points): 11 s on 16 vCPUs (Intel Xeon).", "Our DFT code, r²SCAN DFPT Γ-point phonons, permittivity and Born charges with their ground state (30 atoms, 60 k-points, 80-point k-mesh for the field's response in a reduced basis): 2.3 h on 16 vCPUs (AMD EPYC).", "pydefect, finite-size charge corrections, 36 runs: 2 to 3 s each on 4 vCPUs, summing to 94 s.", "Its runs, timed or not, include those on the perfect crystal, and the semilocal search for the defect's structures."]}}